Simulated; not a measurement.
{"formula": "BaRh2In2", "space_group": "C2/m", "property": "relaxed structure and formation energy", "method": {"name": "r²SCAN", "program": "dft", "known_error": "On alloys and other crystals with few anions or none in our tests, it missed measured formation enthalpies by 0.05 eV per atom and volumes by 1.5% on average. Its competing phases and elements may have used any of our builds. Put on one zero, their energies agreed within 0.13 meV per atom in nine of ten, but about one magnetic run in fifty ended in another state."}, "notes": ["A learned potential took the relaxation's first steps, and DFT finished it. No distortion of lower symmetry was looked for, except any that an order of spins or orbitals brings, so the crystal may be unstable against one.", "The hull is built from a list of measured and predicted phases of these elements, in the same method. Most of those were relaxed by a learned potential and then loosely by DFT, which in a few left the potential's cell as it was.", "In our tests the cohesive energies of 22 transition metals missed by 0.4 eV per atom on average, and a compound carries its elements' errors in proportion.", "The states at the Fermi level are averaged over about 0.1 eV.", "The formation energy is relative to bcc Ba, fcc Rh and tetragonal In."], "values": {"formation_energy_eV_per_atom": -0.494, "energy_above_hull_meV_per_atom": 32, "cohesive_energy_eV_per_atom": 4.04, "band_gap_eV": 0.0, "states_at_fermi_level_per_eV_per_atom": 0.32, "unenhanced_sommerfeld_coefficient_mJ_per_K2_per_mol_of_atoms": 0.75, "density_g_per_cm3": 7.8, "volume_Å3_per_atom": 24.38, "magnetic_order": "none", "dimensions_of_bonding": 3, "is_polar": false, "nearest_neighbours_Å": {"Rh–Rh": 2.65, "Rh–In": 2.68, "Ba–Rh": 3.15}, "neighbours": {"Ba": "6 Rh (2 at 3.15 and 4 at 3.46 Å) and 8 In (4 at 3.72 and 4 at 3.76 Å)", "Rh": "2 Rh at 2.65 Å, 4 In (1 at 2.68, 1 at 2.73 and 2 at 2.74 Å) and 3 Ba (1 at 3.15 and 2 at 3.46 Å)", "In": "4 Rh (1 at 2.68, 1 at 2.73 and 2 at 2.74 Å), 3 In (1 at 3.30 and 2 at 3.39 Å) and 4 Ba (2 at 3.72 and 2 at 3.76 Å)"}, "lowest_mixture_of_other_formulas": [{"formula": "Ba3Rh4In4", "space_group": "I-43m", "share_of_atoms": 0.733, "formation_energy_eV_per_atom": -0.53, "structure_is_from": "OQMD"}, {"formula": "RhIn", "space_group": "Pm-3m", "share_of_atoms": 0.267, "formation_energy_eV_per_atom": -0.515, "structure_is_from": "the Materials Project"}], "energy_above_that_mixture_meV_per_atom": 32}, "structure": {"cell": {"a": 11.286, "b": 4.448, "c": 5.026, "beta": 104.89}, "sites": [["Ba", "2a", 0, 0, 0], ["Rh", "4i", 0.2569, 0, 0.8607], ["In", "4i", 0.3488, 0, 0.4192]], "relaxed_in": "r²SCAN", "before_relaxation": {"source": "a calculated one, made by putting other elements into a structure from the Materials Project or the Crystallography Open Database and relaxing it with the learned potential PET-OMat", "space_group": "C2/m", "cell": {"a": 11.382, "b": 4.505, "c": 5.1, "beta": 105.92}, "sites": [["Ba", "2a", 0, 0, 0], ["Rh", "4i", 0.259, 0, 0.8577], ["In", "4i", 0.3469, 0, 0.4151]]}}, "notes_on_the_results": {"notes": ["Another structure of this formula, one from Alexandria in space group Fddd, lies 22 meV per atom below the crystal. That structure has a formation energy of −0.516 eV per atom and 24.8 Å³ per atom, and is listed with 10 atoms in its primitive cell. On its own mesh of k-points, that structure's gap is 0.1 eV in r²SCAN (a full calculation, which looks between those k-points, may find it up to 1 eV narrower, or closed).", "No lower state came from starting with parallel or opposed spins."]}, "run_times": {"relaxation_and_ground_state": ["r²SCAN single point, 9 runs: from 6 s (5 atoms, 75 k-points, spin-polarised) to 29 s (5 atoms, 336 k-points, light settings) on 4 vCPUs, summing to 1.8 min.", "r²SCAN single point, 4 runs (spin-polarised, light settings): from 7 s (5 atoms, 280 k-points) to 10 s (10 atoms, 160 k-points) on 16 vCPUs, summing to 35 s.", "r²SCAN relaxation (5 atoms, 360 k-points, 6 steps): 36 s on 4 vCPUs (Intel Xeon Platinum 8124M).", "r²SCAN single point with band energies (5 atoms, 405 k-points, bands at 498 k-points): 25 s on 4 vCPUs (Intel Xeon Platinum 8375C).", "Together these used 21 vCPU-minutes."]}}